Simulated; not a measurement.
{"formula": "Ba3Sn9Bi2", "space_group": "Immm", "property": "orbital make-up of the electronic states", "method": {"name": "r²SCAN, with Löwdin's projections of the states", "program": "our DFT code", "known_error": "In our tests on 61 crystals, our DFT code and VASP agreed within 0.05 eV on a centre and 1 point on a share nine times in ten, but another choice of orbitals often changes a share by 10 to 60% of itself, and typically moves a centre by 0.1 eV, or by 0.3 for an early metal's d and 0.7 for a metal's p."}, "notes": ["Our DFT code projects the states on free atoms' orbitals, made orthogonal by Löwdin's method, and our own script averages over energy, so counts and shares are approximate.", "A shell's centre is the mean energy of the middle 80% of its filled states, over all its element's atoms, and its marks are the means around their 10% and 90% points. Its count includes its share of the bonds, so a formally empty shell has one too.", "Energies are from the Fermi level, and states are counted down to −17 eV. A shell may have gaps between its marks, so its centre is a mean and needn't be a level. Weight in a distant band can pull a mark far out, and the centre too.", "Densities of states are of both spins, and are converged to about 5%, except beside narrow peaks and in dips. Those at the Fermi level are averaged over about 0.1 eV, so beside a steep edge they take in its tail.", "The rest of the states lies in shells that aren't named, such as most elements' outer s, or in no orbital, as between the atoms. Most metals' empty p shells aren't projected on, so their neighbours' counts and shares take in part of that weight.", "The empty d shell of Ba is projected on for the shares, and not for the counts.", "The d shell of Ba is wide enough to take in part of the neighbours' states, so its weight at the Fermi level can be too high.", "These states are calculated without spin–orbit coupling, which would split Ba 5p, Bi 6p and Sn 5p.", "The remaining notes are on the crystal's structure and ground state.", "r²SCAN puts grey tin, the reference for Sn, about 0.1 eV per atom too far below white tin, the metal (against the real difference in Mehl et al., arXiv:2010.07168). So a metal's formation energy can be about 0.1 eV too high for each Sn atom, as our fit to measured intermetallics also finds, with a wide scatter. That changes its energy above the hull only where elemental Sn is a competing phase."], "values": {"filled_shells": {"Ba 5p": {"electrons_per_atom": 6.0, "centre_eV": -14.35, "lower_mark_eV": -14.4, "upper_mark_eV": -14.1}, "Sn 5s": {"electrons_per_atom": 1.6, "centre_eV": -7.07, "lower_mark_eV": -9.5, "upper_mark_eV": -2.2}, "Sn 5p": {"electrons_per_atom": 2.7, "centre_eV": -2.9, "lower_mark_eV": null, "upper_mark_eV": -0.6}, "Bi 6s": {"electrons_per_atom": 1.9, "centre_eV": -10.84, "lower_mark_eV": -11.7, "upper_mark_eV": -5.7}, "Bi 6p": {"electrons_per_atom": 3.4, "centre_eV": -2.43, "lower_mark_eV": -6.4, "upper_mark_eV": -0.6}}, "states_at_the_fermi_level_per_eV_per_atom": 0.44, "mean_states_per_eV_per_atom_in_ranges_from_the_fermi_level": {"−1.5 to 0 eV": 0.5, "−0.3 to 0 eV": 0.49, "0 to 0.3 eV": 0.41, "0 to 1.5 eV": 0.6}, "shares_at_the_fermi_level_percent": {"Sn 5p": 55, "Ba 5d": 15, "Bi 6p": 13, "Sn 5s": 12, "Bi 6s": 1, "the rest": 5}, "states_at_the_fermi_level_per_eV_per_atom_of_its_element": {"Ba 5d": 0.3, "Sn 5s": 0.082, "Sn 5p": 0.37, "Bi 6s": 0.027, "Bi 6p": 0.39}}, "structure": {"cell": {"a": 5.255, "b": 10.416, "c": 16.793}, "sites": [["Ba", "2a", 0, 0, 0], ["Ba", "4i", 0, 0, 0.3081], ["Sn", "2d", 0.5, 0, 0.5], ["Sn", "8l", 0, 0.271, 0.1373], ["Sn", "8l", 0, 0.358, 0.3248], ["Bi", "4h", 0, 0.2262, 0.5]], "relaxed_in": "r²SCAN", "starting_structure": "a calculated one from the Alexandria database"}, "ground_state": {"method": "r²SCAN", "program": "our DFT code", "energy_above_hull_meV_per_atom": 128, "magnetic_order": "none"}, "notes_on_the_results": {"notes": ["Part of Sn 5p lies far down, among the s bands, which pull its lower mark down to −7.9 eV, so that isn't given as a value.", "Within 1.5 eV of the Fermi level the density of states, per eV and atom and averaged over about 0.1 eV, is highest (0.82) at +1.00 eV. Within 1.5 eV of the Fermi level it is lowest (0.39) at −0.80 eV."]}, "run_times": {"this_property": ["Our DFT code, r²SCAN single point with density of states, 2 runs (14 atoms, 8×8×8 k-mesh, 14×14×14 k-mesh for the density of states): 2.6 to 3.1 min each on 16 vCPUs (AMD EPYC).", "Of these, the runs added for the analysis of the shells (methods run: r²SCAN) used 49 vCPU-minutes.", "Of these, the runs added for the analysis of the Fermi level (methods run: r²SCAN) used 42 vCPU-minutes.", "A calculation may also rest on runs that weren't added for it."]}}